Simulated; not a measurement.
{"formula": "Gd3OsAl3Ge2", "space_group": "P-62m", "property": "orbital make-up of the electronic states", "method": {"name": "r²SCAN, with Löwdin's projections of the states", "program": "our DFT code", "known_error": "In our tests on 61 crystals, our DFT code and VASP agreed within 0.05 eV on a centre and 1 point on a share nine times in ten, but another choice of orbitals often changes a share by 10 to 60% of itself, and typically moves a centre by 0.1 eV, or by 0.3 for an early metal's d and 0.7 for a metal's p."}, "notes": ["Our DFT code projects the states on free atoms' orbitals, made orthogonal by Löwdin's method, and our own script averages over energy, so counts and shares are approximate.", "A shell's centre is the mean energy of the middle 80% of its filled states, over all its element's atoms, and its marks are the means around their 10% and 90% points. Its count includes its share of the bonds, so a formally empty shell has one too.", "r²SCAN puts Gd's filled 4f states about 3 eV too high, and its empty ones too low.", "Energies are from the Fermi level, and states are counted down to −12 eV, or −17 for Gd 5d, Al 3p, Ge 4s and Ge 4p. A shell may have gaps between its marks, so its centre is a mean and needn't be a level. Weight in a distant band can pull a mark far out, and the centre too.", "Densities of states are of both spins, and are converged to about 5%, except beside narrow peaks and in dips. Those at the Fermi level are averaged over about 0.1 eV, so beside a steep edge they take in its tail.", "The rest of the states lies in shells that aren't named, such as most elements' outer s, or in no orbital, as between the atoms. Most metals' empty p shells aren't projected on, so their neighbours' counts and shares take in part of that weight.", "The d shell of Gd is wide enough to take in part of the neighbours' states, so its weight in the filled states and at the Fermi level can be too high.", "These states are calculated without spin–orbit coupling, which would split Gd 4f and Os 5d.", "The remaining notes are on the crystal's structure and ground state.", "r²SCAN can choose the wrong magnetic order in a metal."], "values": {"filled_shells": {"Gd 5d": {"electrons_per_atom": 2.2, "centre_eV": -2.54, "lower_mark_eV": -7.0, "upper_mark_eV": -0.6}, "Gd 4f": {"electrons_per_atom": 7.0, "centre_eV": -5.09, "lower_mark_eV": -5.2, "upper_mark_eV": -5.0}, "Os 5d": {"electrons_per_atom": 7.2, "centre_eV": -2.12, "lower_mark_eV": -4.0, "upper_mark_eV": -0.9}, "Al 3p": {"electrons_per_atom": 2.1, "centre_eV": -3.25, "lower_mark_eV": -7.8, "upper_mark_eV": -0.6}, "Ge 4s": {"electrons_per_atom": 1.3, "centre_eV": -8.74, "lower_mark_eV": -9.7, "upper_mark_eV": -5.0}, "Ge 4p": {"electrons_per_atom": 3.0, "centre_eV": -2.54, "lower_mark_eV": -5.2, "upper_mark_eV": -1.1}}, "states_at_the_fermi_level_per_eV_per_atom": 0.23, "mean_states_per_eV_per_atom_in_ranges_from_the_fermi_level": {"−1.5 to 0 eV": 0.55, "−0.3 to 0 eV": 0.34, "0 to 0.3 eV": 0.17, "0 to 1.5 eV": 0.4}, "shares_at_the_fermi_level_percent": {"Gd 5d": 34, "Al 3p": 26, "Os 5d": 16, "Ge 4p": 11, "Gd 4f": 2, "the rest": 11}, "states_at_the_fermi_level_per_eV_per_atom_of_its_element": {"Gd 5d": 0.23, "Gd 4f": 0.017, "Os 5d": 0.32, "Al 3p": 0.17, "Ge 4s": 0.002, "Ge 4p": 0.11}}, "structure": {"cell": {"a": 7.01, "c": 4.279}, "sites": [["Gd", "3f", 0.4154, 0, 0], ["Os", "1a", 0, 0, 0], ["Al", "3g", 0.7771, 0, 0.5], ["Ge", "2d", "1/3", "2/3", 0.5]], "relaxed_in": "r²SCAN", "starting_structure": "a calculated one from the Open Quantum Materials Database"}, "ground_state": {"method": "r²SCAN", "program": "our DFT code", "energy_above_hull_meV_per_atom": 0, "magnetic_order": "ferromagnetic"}, "notes_on_the_results": {"notes": ["Within 1.5 eV of the Fermi level the density of states, per eV and atom and averaged over about 0.1 eV, is highest (1.02) at −1.45 eV. Within 1.5 eV of the Fermi level it is lowest (0.16) at +0.20 eV."]}, "run_times": {"this_property": ["Our DFT code, r²SCAN single point with density of states (9 atoms, 288 k-points, 1,815-point k-mesh for the density of states, spin-polarised): 61 s on 16 vCPUs (Intel Xeon)."]}}